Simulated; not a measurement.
{"formula": "C6H8Cl2O4Pb2", "space_group": "P2_1/c", "property": "electric field gradients and quadrupole couplings", "method": {"name": "r²SCAN+rVV10", "program": "dft", "known_error": "In our tests on 74 crystals, 83 quadrupole couplings of various elements lay typically 10% from the measured ones, and within 25% four times in five, though small ones can be far off."}, "notes": ["The gradients are for atoms at rest. Vzz is the tensor's principal value of largest size. A coupling is the size of eQVzz/h, for the isotope's tabulated quadrupole moment Q (Stone, IAEA, INDC(NDS)-0833, 2021). A site's number counts its element's sites in the structure's order.", "Spin–orbit coupling is left out, which can move the gradients at and beside Pb. In our tests it moved some heavy elements' by next to nothing, and Bi's in Bi₂Se₃ by over half.", "We haven't compared a gradient at Pb with measurement, so the known error doesn't cover it.", "Our tests had no ²H. Where water or a CH₃, NH₃ or NH₄ group turns, a measured coupling is an average, and can be far smaller.", "The remaining notes are on the crystal's structure and ground state.", "The gap in r²SCAN+rVV10 is typically 20 to 30% too narrow, by our tests.", "With spin–orbit coupling a gap in r²SCAN+rVV10 is usually too narrow, so it needn't be nearer the real one than the gap without."], "caution": "Some of these results are doubtful; see the notes after them.", "values": {"sites": {"Pb": {"Vzz_1e21_V_per_m2": 15.0, "asymmetry": 0.3}, "H1": {"Vzz_1e21_V_per_m2": 2.73, "asymmetry": 0.02, "isotope": "2H", "quadrupole_coupling_size_MHz": 0.189, "highest_NQR_line_MHz": 0.142}, "H2": {"Vzz_1e21_V_per_m2": 2.77, "asymmetry": 0.04, "isotope": "2H", "quadrupole_coupling_size_MHz": 0.191, "highest_NQR_line_MHz": 0.145}, "H3": {"Vzz_1e21_V_per_m2": 2.66, "asymmetry": 0.04, "isotope": "2H", "quadrupole_coupling_size_MHz": 0.184, "highest_NQR_line_MHz": 0.139}, "H4": {"Vzz_1e21_V_per_m2": 2.76, "asymmetry": 0.02, "isotope": "2H", "quadrupole_coupling_size_MHz": 0.191, "highest_NQR_line_MHz": 0.144}, "C1": {"Vzz_1e21_V_per_m2": -0.85, "asymmetry": 0.95}, "C2": {"Vzz_1e21_V_per_m2": -0.44, "asymmetry": 0.98}, "C3": {"Vzz_1e21_V_per_m2": 4.27, "asymmetry": 0.48}, "O1": {"Vzz_1e21_V_per_m2": -12.1, "asymmetry": 0.59, "isotope": "17O", "quadrupole_coupling_size_MHz": 7.52, "highest_NQR_line_MHz": 2.13}, "O2": {"Vzz_1e21_V_per_m2": -12.0, "asymmetry": 0.61, "isotope": "17O", "quadrupole_coupling_size_MHz": 7.42, "highest_NQR_line_MHz": 2.09}, "Cl": {"Vzz_1e21_V_per_m2": -2.78, "asymmetry": 0.52, "Vzz_axis": "at 68° to its shortest bond (to Pb)", "isotope": "35Cl", "quadrupole_coupling_size_MHz": 5.5, "highest_NQR_line_MHz": 2.87}}}, "structure": {"cell": {"a": 4.166, "b": 27.724, "c": 5.542, "beta": 129.88}, "sites": [["Pb", "4e", -0.026, 0.1751, 0.1742], ["H", "4e", 0.0305, 0.5412, 0.1987], ["H", "4e", 0.1396, 0.5397, 0.7013], ["H", "4e", 0.2511, 0.0701, 0.8261], ["H", "4e", 0.4563, 0.5141, 0.2602], ["C", "4e", 0.0728, 0.5576, 0.8408], ["C", "4e", 0.1257, 0.5231, 0.0775], ["C", "4e", 0.3364, 0.6025, 0.9782], ["O", "4e", 0.4506, 0.6219, 0.8367], ["O", "4e", 0.4482, 0.6195, 0.2349], ["Cl", "4e", 0.0877, 0.2133, 0.7309]], "relaxed_in": "r²SCAN+rVV10", "starting_structure": "a measured one from the Crystallography Open Database"}, "ground_state": {"method": "r²SCAN+rVV10", "program": "dft", "energy_above_hull_meV_per_atom": 83, "magnetic_order": "none"}, "notes_on_the_results": {"notes": ["By Löwdin's projections, Cl's p orbital along the axis of Vzz holds 1.87 electrons, and the two across it 1.81 each on average. These counts move charge from anions to cations, so they compare only between sites with like neighbours, and to about 0.03 electron. In our tests an imbalance of under 0.2 electron followed the gradient poorly.", "Where the asymmetry is near 1, Vzz's sign and axis say little."]}, "run_times": {"this_property": ["r²SCAN+rVV10 single point with electric field gradients (44 atoms, 84 k-points): 33 s on 16 vCPUs (AMD EPYC).", "r²SCAN+rVV10 single point (44 atoms, 84 k-points): 31 s on 16 vCPUs (AMD EPYC).", "Together these used 17 vCPU-minutes."]}}